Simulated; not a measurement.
{"formula": "MgTiRhIn", "space_group": "P4mm", "property": "orbital make-up of the electronic states", "method": {"name": "r²SCAN, with Löwdin's projections of the states", "program": "our DFT code", "known_error": "In our tests on 61 crystals, our DFT code and VASP agreed within 0.05 eV on a centre and 1 point on a share nine times in ten, but another choice of orbitals often changes a share by 10 to 60% of itself, and typically moves a centre by 0.1 eV, or by 0.3 for an early metal's d and 0.7 for a metal's p."}, "notes": ["Our DFT code projects the states on free atoms' orbitals, made orthogonal by Löwdin's method, and our own script averages over energy, so counts and shares are approximate.", "A shell's centre is the mean energy of the middle 80% of its filled states, over all its element's atoms, and its marks are the means around their 10% and 90% points. Its count includes its share of the bonds, so a formally empty shell has one too.", "Energies are from the Fermi level, and states are counted down to −12 eV, or −17 for Ti 3d, In 5s and In 5p. A shell may have gaps between its marks, so its centre is a mean and needn't be a level. Weight in a distant band can pull a mark far out, and the centre too.", "Densities of states are of both spins, and are converged to about 5%, except beside narrow peaks and in dips. Those at the Fermi level are averaged over about 0.1 eV, so beside a steep edge they take in its tail.", "The rest of the states lies in shells that aren't named, such as most elements' outer s, or in no orbital, as between the atoms. Most metals' empty p shells aren't projected on, so their neighbours' counts and shares take in part of that weight.", "These states are calculated without spin–orbit coupling, which would split In 5p."], "caution": "The crystal's structure or ground state is in some doubt; see the notes after the results.", "structure": {"cell": {"a": 3.066, "c": 7.531}, "sites": [["Mg", "1a", 0, 0, 0], ["Ti", "1a", 0, 0, 0.4179], ["Rh", "1b", 0.5, 0.5, 0.2279], ["In", "1b", 0.5, 0.5, 0.6931]], "relaxed_in": "r²SCAN", "starting_structure": "a calculated one from the Alexandria database"}, "values": {"filled_shells": {"Ti 3d": {"electrons_per_atom": 2.8, "centre_eV": -2.18, "lower_mark_eV": -4.5, "upper_mark_eV": -0.4}, "Rh 4d": {"electrons_per_atom": 8.5, "centre_eV": -3.16, "lower_mark_eV": -4.5, "upper_mark_eV": -1.8}, "In 5s": {"electrons_per_atom": 1.2, "centre_eV": -6.14, "lower_mark_eV": -9.0, "upper_mark_eV": -2.4}, "In 5p": {"electrons_per_atom": 2.7, "centre_eV": -3.23, "lower_mark_eV": -7.1, "upper_mark_eV": -0.8}}, "states_at_the_fermi_level_per_eV_per_atom": 0.25, "mean_states_per_eV_per_atom_in_ranges_from_the_fermi_level": {"−1.5 to 0 eV": 0.47, "−0.3 to 0 eV": 0.25, "0 to 0.3 eV": 0.64, "0 to 1.5 eV": 0.75}, "shares_at_the_fermi_level_percent": {"Ti 3d": 49, "Rh 4d": 25, "In 5p": 13, "In 5s": 2, "the rest": 12}, "states_at_the_fermi_level_per_eV_per_atom_of_its_element": {"Ti 3d": 0.48, "Rh 4d": 0.24, "In 5s": 0.016, "In 5p": 0.13}}, "ground_state": {"method": "r²SCAN", "program": "our DFT code", "energy_above_hull_meV_per_atom": 17, "magnetic_order": "antiferromagnetic", "kind_of_order_is_decided_in_this_method": false}, "notes_on_the_results": {"notes": ["Within 1.5 eV of the Fermi level the density of states, per eV and atom and averaged over about 0.1 eV, is highest (1.13) at +0.35 eV. It stays above half of that from +0.12 to +0.83 eV. Within 1.5 eV of the Fermi level it is lowest (0.19) at −0.05 eV.", "The remaining notes are on the crystal's structure and ground state.", "The magnetic order is undecided, since the lowest states are too close to rank with confidence. DFT often gives a metal weak moments that the real one lacks, so this one's may not be real."]}, "run_times": {"this_property": ["Our DFT code, r²SCAN single point with density of states (8 atoms, 432 k-points, 2,205-point k-mesh for the density of states, spin-polarised): 34 s on 16 vCPUs (AMD EPYC)."]}}